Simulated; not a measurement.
{"formula": "FeGaRuO6", "space_group": "P-31c", "property": "magnetic moments under pressure", "method": {"name": "r²SCAN+U (U = 2.5 eV on Fe), from cells of slightly less and more volume with the shape and atoms relaxed, at 0 K", "program": "dft", "known_error": "In our tests of r²SCAN on three strongly magnetic metals, the net moment's fall with pressure was within 12% of the measured one in two of them, but three times too small in YFe₂, and in 29 crystals whose d ln m/d ln V was 1 or more, another meta-GGA found no magnetic order in half, and typically differed by a factor of two in the rest."}, "notes": ["The remaining notes are on the crystal's structure and ground state.", "r²SCAN+U can choose the wrong magnetic order, or give one to a crystal that really has none."], "caution": "The crystal's structure or ground state is in some doubt; see the notes after the results.", "structure": {"cell": {"a": 4.961, "c": 8.637}, "sites": [["Fe", "2b", 0, 0, 0], ["Ga", "2c", "1/3", "2/3", 0.25], ["Ru", "2d", "2/3", "1/3", 0.25], ["O", "12i", 0.0078, 0.3479, 0.6286]], "relaxed_in": "r²SCAN+U (U = 2.5 eV on Fe)", "starting_structure": "a calculated one from the Alexandria database"}, "values": {"log_moment_slope_with_log_volume": 0.27, "hydrostatic_bulk_modulus_GPa": 188}, "ground_state": {"method": "r²SCAN+U", "program": "dft", "energy_above_hull_meV_per_atom": 100, "magnetic_order": "ferrimagnetic"}, "notes_on_the_results": {"notes": ["With 2% less and more volume (steps of 0.02 in ln V), and the shape and atoms relaxed, in the same magnetic order, the pressure changes by +3.93 and −3.58 GPa, which is a bulk modulus of 188 GPa. Each 1% of volume changes a by 0.24% and c by 0.52%.", "The integral of the spin density's size, which is 0.69 μB per atom, changes by −0.57% when squeezed and by +0.52% when stretched, so d ln m/d ln V is 0.27. The net moment doesn't change.", "The remaining notes are on the crystal's structure and ground state.", "The Ru ions lie on a symmetry axis and, by a rough count from the net moment, may have their d level partly filled. Uniform strains that split it led to no clearly lower state, but no run started from a Jahn–Teller distortion that alternates from ion to ion. So r²SCAN+U could have missed a gap that needs such a distortion, or an order of the orbitals or charges.", "The crystal comes out as a metal with its U, which suits insulators: a U favours moments, and an order of charges or orbitals that would open a gap can be missed.", "The ground state leaves out spin–orbit coupling, which is strong on Ru, and can change or remove the moments, and with them the order and any gap."]}, "run_times": {"this_property": ["r²SCAN+U relaxation in a fixed cell, 5 runs (18 atoms, 600 k-points, spin-polarised): from 23 s to 45 s (both of those: 3 steps) on 16 vCPUs (AMD EPYC), summing to 2.7 min."]}}